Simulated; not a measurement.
{"formula": "Ca2Au4Zn3Al", "space_group": "P-4m2", "property": "electric field gradients and quadrupole couplings", "method": {"name": "r²SCAN", "program": "dft", "known_error": "These runs use's own PAW data, which differ from the ground state's."}, "notes": ["The gradients are for atoms at rest. Vzz is the tensor's principal value of largest size. A coupling is the size of eQVzz/h, for the isotope's tabulated quadrupole moment Q (Stone, IAEA, INDC(NDS)-0833, 2021). A site's number counts its element's sites in the structure's order.", "Spin–orbit coupling is left out, which can move the gradients at and beside Au. In our tests it moved some heavy elements' by next to nothing, and Bi's in Bi₂Se₃ by over half."], "caution": "Some of these results are doubtful; see the notes after them.", "values": {"sites": {"Ca": {"Vzz_1e21_V_per_m2": 0.92, "asymmetry": 0.1, "isotope": "43Ca", "quadrupole_coupling_size_MHz": 0.906, "highest_NQR_line_MHz": 0.194}, "Au1": {"Vzz_1e21_V_per_m2": 11.7, "asymmetry": 0.0, "Vzz_axis": "along c", "isotope": "197Au", "quadrupole_coupling_size_MHz": 154, "highest_NQR_line_MHz": 77.1}, "Au2": {"Vzz_1e21_V_per_m2": 9.48, "asymmetry": 0.0, "Vzz_axis": "along c", "isotope": "197Au", "quadrupole_coupling_size_MHz": 125, "highest_NQR_line_MHz": 62.7}, "Au3": {"Vzz_1e21_V_per_m2": 7.93, "asymmetry": 0.09, "Vzz_axis": "at right angles to c", "isotope": "197Au", "quadrupole_coupling_size_MHz": 105, "highest_NQR_line_MHz": 52.5}, "Zn1": {"Vzz_1e21_V_per_m2": 1.35, "asymmetry": 0.0, "isotope": "67Zn", "quadrupole_coupling_size_MHz": 3.98, "highest_NQR_line_MHz": 1.2}, "Zn2": {"Vzz_1e21_V_per_m2": -3.25, "asymmetry": 0.09, "isotope": "67Zn", "quadrupole_coupling_size_MHz": 9.59, "highest_NQR_line_MHz": 2.87}, "Al": {"Vzz_1e21_V_per_m2": -0.65, "asymmetry": 0.0, "isotope": "27Al", "quadrupole_coupling_size_MHz": 2.31, "highest_NQR_line_MHz": 0.693}}}, "structure": {"cell": {"a": 4.347, "c": 10.637}, "sites": [["Ca", "2g", 0, 0.5, 0.2437], ["Au", "1a", 0, 0, 0], ["Au", "1b", 0.5, 0.5, 0], ["Au", "2g", 0, 0.5, 0.6326], ["Zn", "1c", 0.5, 0.5, 0.5], ["Zn", "2g", 0, 0.5, 0.8685], ["Al", "1d", 0, 0, 0.5]], "relaxed_in": "r²SCAN", "starting_structure": "a calculated one from the Alexandria database"}, "ground_state": {"method": "r²SCAN", "program": "dft", "energy_above_hull_meV_per_atom": 31, "magnetic_order": "none"}, "notes_on_the_results": {"notes": ["At Au2, a coarser mesh of k-points changes the gradient by 6%.", "By Löwdin's projections in the DFT code, Au1's d orbitals hold 9.77 electrons, and dxy + dx²−y² − (dxz + dyz)/2 − dz² is 0.00, with z along the axis of Vzz; Au2's d orbitals hold 9.77 electrons, and dxy + dx²−y² − (dxz + dyz)/2 − dz² is 0.00, with z along the axis of Vzz; Au3's d orbitals hold 9.68 electrons, and dxy + dx²−y² − (dxz + dyz)/2 − dz² is −0.03, with z along the axis of Vzz. These counts move charge from anions to cations, so they compare only between sites with like neighbours, and to about 0.03 electron. A positive imbalance makes Vzz more positive, but uneven p orbitals, which aren't counted, often outweigh it.", "The gradient at Au1, Au2 and Au3 is less sure than the known error says. Those of linear gold(I) were 11 to 38% too small, and those of square-planar gold(III) up to 1.9 mm/s off, most of all where the measured one is near zero.", "At Ca, Zn1, Zn2 and Al, a coarser mesh of k-points may change the gradient by up to a quarter, or by 0.04 × 10²¹ V/m² where it is small."]}, "run_times": {"this_property": ["r²SCAN single point with electric field gradients (10 atoms, 1,960 k-points): 49 s on 4 vCPUs (AMD EPYC).", "r²SCAN single point with electric field gradients on a coarser k-mesh as a check (10 atoms, 968 k-points): 1.8 min on 4 vCPUs (Intel Xeon).", "r²SCAN single point (10 atoms, 432 k-points): 42 s on 4 vCPUs (AMD EPYC).", "Together these used 13 vCPU-minutes."]}}